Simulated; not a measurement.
{"formula": "C30H26Co3O16", "space_group": "P-1", "property": "magnetic ordering temperature, exchange couplings and magnons", "method": {"name": "r²SCAN+rVV10 fit to collinear orders' energies, with a classical Monte Carlo", "program": "The DFT code and UppASD 6.0.2", "known_error": "On insulators in our tests, it came within a quarter of the measured ordering temperature for 8 of 17, and was mostly too high."}, "notes": ["These values belong to the calculated collinear order, which may well not be the real one, and another order would have others.", "The couplings are from the energies of collinear orders, with the relaxed crystal held. 15 runs were made, in cells of up to 150 atoms. The k-meshes have 8 to 16 points.", "The Curie–Weiss temperature is much rougher than an ordering temperature, and can have the wrong sign where couplings compete.", "A coupling's neighbours are the number of such pairs that an atom of its first site has, on average.", "With the same couplings, quantum spins S would have mean-field and Curie–Weiss temperatures (S + 1)/S times as large as these classical ones.", "An element's sites are numbered as they come in the structure.", "The remaining notes are on the crystal's structure and ground state.", "Without a U, the gap in r²SCAN+rVV10 of a compound with moments on an open d shell can be several times too narrow.", "r²SCAN+rVV10 can choose the wrong magnetic order, or give one to a crystal that really has none."], "caution": "Some of these results are doubtful; see the notes after them.", "values": {"curie_temperature_K": null, "mean_field_temperature_K": 98, "curie_weiss_temperature_K": -54, "model_keeps_the_order": true, "magnon_bandwidth_meV": 23, "mean_spins_with_what_they_induce_μB": {"Co1": 3.0, "Co2": 3.0}, "chief_couplings": [{"pair": "Co2–Co2", "distance_Å": 3.0, "neighbours": 1, "spins": "parallel", "J_meV": 7.5}, {"pair": "Co2–Co2", "distance_Å": 6.53, "neighbours": 2, "spins": "parallel", "J_meV": 1.3}, {"pair": "Co2–Co2", "distance_Å": 6.82, "neighbours": 1, "spins": "parallel", "J_meV": -1.8}, {"pair": "Co1–Co2", "distance_Å": 3.41, "neighbours": 2, "spins": "opposed", "J_meV": -8.4}, {"pair": "Co1–Co2", "distance_Å": 3.77, "neighbours": 2, "spins": "opposed", "J_meV": -6.3}]}, "structure": {"cell": {"a": 6.53, "b": 10.073, "c": 12.24, "alpha": 74.55, "beta": 75.76, "gamma": 86.04}, "sites": [["Co", "1a", 0, 0, 0], ["Co", "2i", 0.4833, 0.0905, 0.0814], ["H", "2i", 0.1144, 0.6275, 0.4929], ["H", "2i", 0.1055, 0.1267, 0.1756], ["H", "2i", 0.1131, 0.2973, 0.3394], ["H", "2i", 0.2003, 0.3669, 0.0553], ["H", "2i", 0.2022, 0.0201, 0.27], ["H", "2i", 0.2562, 0.8834, 0.1136], ["H", "2i", 0.3073, 0.5543, 0.1228], ["H", "2i", 0.2778, 0.2212, 0.92], ["H", "2i", 0.3225, 0.4283, 0.6669], ["H", "2i", 0.4322, 0.6095, 0.7428], ["H", "2i", 0.4298, 0.1567, 0.3628], ["H", "2i", 0.5088, 0.2744, 0.875], ["H", "2i", 0.5111, 0.0787, 0.5599], ["C", "2i", 0.0005, 0.5755, 0.2332], ["C", "2i", 0.0233, 0.3083, 0.5179], ["C", "2i", 0.0738, 0.6831, 0.2763], ["C", "2i", 0.0699, 0.2666, 0.6273], ["C", "2i", 0.0859, 0.4123, 0.1154], ["C", "2i", 0.1227, 0.6343, 0.8467], ["C", "2i", 0.1459, 0.5177, 0.1536], ["C", "2i", 0.1517, 0.2675, 0.4237], ["C", "2i", 0.1887, 0.7482, 0.8882], ["C", "2i", 0.2081, 0.4722, 0.7285], ["C", "2i", 0.2443, 0.1804, 0.6423], ["C", "2i", 0.2701, 0.5744, 0.77], ["C", "2i", 0.2759, 0.118, 0.7618], ["C", "2i", 0.3304, 0.1871, 0.4373], ["C", "2i", 0.3759, 0.1439, 0.5463], ["O", "2i", 0.046, 0.8329, 0.9189], ["O", "2i", 0.1285, 0.1413, 0.8453], ["O", "2i", 0.2198, 0.1114, 0.2179], ["O", "2i", 0.2593, 0.7219, 0.2444], ["O", "2i", 0.2841, 0.9618, 0.046], ["O", "2i", 0.3794, 0.7533, 0.8886], ["O", "2i", 0.3939, 0.2512, 0.9449], ["O", "2i", 0.4367, 0.0464, 0.774]], "relaxed_in": "r²SCAN+rVV10", "starting_structure": "a measured one from the Crystallography Open Database"}, "ground_state": {"method": "r²SCAN+rVV10", "program": "dft", "energy_above_hull_meV_per_atom": 168, "magnetic_order": "ferrimagnetic", "kind_of_order_is_decided_in_this_method": false}, "notes_on_the_results": {"notes": ["They are fitted to E = −Σ J e·e over pairs of unit vectors, so a positive J favours parallel spins. There are 8 couplings, out to 10.0 Å, which take in those of longer bonds. Of the couplings, 3 are too small to tell from none, and taken as none. The fit misses the energies by 0.11 meV per spin, where those energies span 20 meV per spin.", "All of one atom's couplings add up to: Co1 +29.3, Co2 +22.9 meV. In such a sum each counts as positive where it favours this order. In the model, parallel spins lie 20 meV per spin above this order, with the structure held.", "In the model this order is stable against every small turn, so no spiral, canting or other order lies lower.", "In a classical Monte Carlo (UppASD) it orders at 3.8 K, against 98 K in mean field. Its couplings of over a twentieth of the strongest join the spins only into chains. The Monte Carlo's figure then rests on what little holds the order together, and on the shape of the sample that was simulated, so it isn't given as a value. Whether and where the real crystal orders would also depend on quantum fluctuations and on the anisotropy, which is left out. In a ferrimagnet the Curie–Weiss temperature describes only the susceptibility far above the transition, and says little about the transition itself.", "The magnons are from linear spin-wave theory without anisotropy, and some spins twist almost freely, at least in one direction, so no stiffness is given for the long waves.", "The remaining notes are on the crystal's structure and ground state.", "Its volume ends 5% smaller than in the measured structure from which it began. The calculation leaves out thermal and zero-point expansion.", "The magnetic order is undecided, since the lowest states are too close to rank with confidence."]}, "run_times": {"this_property": ["r²SCAN+rVV10 single point, 15 runs (spin-polarised): from 44 s to 98 s (both of those: 150 atoms, 8 k-points) on 16 vCPUs (AMD EPYC), summing to 16 min.", "UppASD, classical Heisenberg Monte Carlo temperature scan with the model's ground state and spin waves (3 spins and 8 couplings per cell, supercells of some thousands of spins): 27 s on 16 vCPUs (AMD EPYC).", "Together these used 4.3 vCPU-hours."]}}